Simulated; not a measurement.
{"formula": "MnPd8In2", "space_group": "C2/m", "property": "magnetic ground state among collinear orders", "method": {"name": "r²SCAN", "program": "dft", "known_error": "On metals of V to Ni other than oxides and halides in our tests, it told rightly whether a magnet has a net moment or is an antiferromagnet in 82 of 96, made strong magnets' net moments 14% too large on average, and gave moments to 13 of 22 that have no magnetic order. Its competing phases and elements may have used any of our builds. Put on one zero, their energies agreed within 0.13 meV per atom in nine of ten, but about one magnetic run in fifty ended in another state."}, "notes": ["The moments are spins alone, and a site's is that within a sphere whose radius is about 0.4 of its atom's shortest bond.", "A label such as Pd1 counts that element's sites, in the structure's order.", "Plain r²SCAN's moments in the antiferromagnetic metals that we tested were about right where the measured ones are large, but 1 to 2 μB too high where those are about 2 μB or less. Plain r²SCAN also gives moments, small or large, to many metals that have no magnetic order."], "caution": "Some of these results are doubtful; see the notes after them.", "values": {"magnetic_order": "antiferromagnetic", "kind_of_order_is_decided_in_this_method": true, "net_moment_μB_per_formula_unit": 0.0, "site_moments_μB": {"Mn": [4.23, -4.23], "Pd1": [0.05, -0.05], "Pd3": [0.05, -0.05], "Pd4": [0.07, -0.07]}, "list_of_orders": [{"order": "the ground state's order (spins opposed in none of the Mn–Mn pairs at 4.09 Å, none at 6.32 Å and all at 7.33 Å)", "energy_meV_per_magnetic_atom": -13.4}, {"order": "spins opposed in none of the Mn–Mn pairs at 4.09 Å, all at 6.32 Å and all at 7.33 Å", "energy_meV_per_magnetic_atom": -12.7}, {"order": "spins opposed in none of the Mn–Mn pairs at 4.09 Å, all at 6.32 Å and none at 7.33 Å", "energy_meV_per_magnetic_atom": -10.2}, {"order": "spins opposed in all of the Mn–Mn pairs at 4.09 Å, none at 6.32 Å and half at 7.33 Å", "energy_meV_per_magnetic_atom": -9.1}, {"order": "parallel spins", "energy_meV_per_magnetic_atom": 0}]}, "structure": {"cell": {"a": 14.097, "b": 4.086, "c": 6.312, "beta": 107.23}, "sites": [["Mn", "2a", 0, 0, 0], ["Pd", "4i", 0.0932, 0, 0.4515], ["Pd", "4i", 0.1746, 0, 0.9118], ["Pd", "4i", 0.3605, 0, 0.8139], ["Pd", "4i", 0.4611, 0, 0.2719], ["In", "4i", 0.2794, 0, 0.3426]], "relaxed_in": "r²SCAN", "starting_structure": "a calculated one from the Alexandria database"}, "ground_state": {"method": "r²SCAN", "program": "dft", "energy_above_hull_meV_per_atom": 57}, "notes_on_the_results": {"notes": ["By their coarse meshes of k-points, the list's energies can be several meV off.", "Spins are parallel out to 6.31 Å, and opposed in all of the Mn–Mn pairs at 7.34 Å and in none at 7.52 Å. The spins form alternating (100) layers, 6.7 Å apart.", "This is the lowest state found from six collinear starts. The list's distances and energies, per Mn, are from rougher runs with fewer k-points, on the structure relaxed from parallel spins. With the two compared states relaxed and with the full k-points, this state lies 11.9 meV per Mn below parallel spins. The list leaves out further states, from −4.3 up."]}}